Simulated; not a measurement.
{"formula": "Na3B3O5(OH)2", "space_group": "Pnma", "property": "band gap under pressure", "method": {"name": "r²SCAN, from cells of slightly less and more volume with the shape and atoms relaxed, at 0 K", "program": "dft", "known_error": "In our tests of r²SCAN on nine mostly stiff crystals without moments, the gap's dE/d ln V was on average 1.0 eV from the measured one and its dE/dP 7 meV per GPa, though a soft crystal's error per GPa can be many times that."}, "notes": ["The remaining notes are on the crystal's structure and ground state.", "The gap in r²SCAN is typically 20 to 30% too narrow, by our tests."], "structure": {"cell": {"a": 8.862, "b": 7.11, "c": 9.53}, "sites": [["Na", "4c", 0.0368, 0.25, 0.1696], ["Na", "8d", 0.2285, 0.5022, 0.8031], ["H", "8d", 0.0844, 0.6208, 0.1081], ["B", "4c", 0.1773, 0.25, 0.5196], ["B", "4c", 0.4047, 0.25, 0.0426], ["B", "4c", 0.4857, 0.25, 0.7845], ["O", "4c", 0.061, 0.25, 0.4201], ["O", "4c", 0.1395, 0.25, 0.6597], ["O", "4c", 0.3008, 0.25, 0.1421], ["O", "4c", 0.3211, 0.25, 0.4755], ["O", "4c", 0.3733, 0.25, 0.8994], ["O", "8d", 0.0338, 0.5806, 0.195]], "relaxed_in": "r²SCAN", "starting_structure": "a measured one from the Crystallography Open Database"}, "values": {"gap_slope_with_pressure_meV_per_GPa": 75.7, "gap_slope_with_log_volume_eV": -4.08, "least_direct_gap_slope_with_log_volume_eV": -4.26, "hydrostatic_bulk_modulus_GPa": 53.9}, "ground_state": {"method": "r²SCAN", "program": "dft", "energy_above_hull_meV_per_atom": 0, "band_gap_eV": 5.21, "magnetic_order": "none"}, "notes_on_the_results": {"notes": ["With 2% less and more volume (steps of 0.02 in ln V), and the shape and atoms relaxed, the pressure changes by +1.15 and −1.01 GPa, which is a bulk modulus of 53.9 GPa. Each 1% of volume changes a by 0.21%, b by 0.54% and c by 0.25%.", "The r²SCAN gap changes by +82 meV when squeezed and by −81 meV when stretched, so dE/d ln V is −4.08 eV and dE/dP is 75.7 meV per GPa.", "The least direct gap changes by +85 meV when squeezed and by −85 meV when stretched, so its dE/d ln V is −4.26 eV and its dE/dP is 79.1 meV per GPa."]}, "run_times": {"this_property": ["r²SCAN relaxation in a fixed cell, 6 runs (60 atoms, 72 k-points): from 29 s (5 steps) to 60 s (4 steps) on 16 vCPUs, summing to 4.5 min.", "r²SCAN single point with band energies, 3 runs (60 atoms, 16 k-points, bands at 43 k-points): 29 to 61 s each on 16 vCPUs (Intel Xeon), summing to 2.0 min.", "Together these used 1.7 vCPU-hours."]}}